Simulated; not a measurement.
{"formula": "EuMnRhGe2", "space_group": "I-4m2", "property": "magnetic ground state among collinear orders", "method": {"name": "r²SCAN", "program": "dft", "known_error": "On metals of V to Ni other than oxides and halides in our tests, it told rightly whether a magnet has a net moment or is an antiferromagnet in 82 of 96, made strong magnets' net moments 14% too large on average, and gave moments to 13 of 22 that have no magnetic order. Its competing phases and elements may have used any of our builds. Put on one zero, their energies agreed within 0.13 meV per atom in nine of ten, but about one magnetic run in fifty ended in another state."}, "notes": ["The moments are spins alone, and a site's is that within a sphere whose radius is about 0.4 of its atom's shortest bond.", "r²SCAN puts Eu's filled 4f levels too high, which narrows the gap of a compound of divalent Eu or closes it, and its volume can be 5% too small. It also binds trivalent Eu too weakly, by about 0.6 eV for each Eu atom beyond its usual error, in our test against measurement.", "Plain r²SCAN's moments in the antiferromagnetic metals that we tested were about right where the measured ones are large, but 1 to 2 μB too high where those are about 2 μB or less. Plain r²SCAN also gives moments, small or large, to many metals that have no magnetic order."], "caution": "Some of these results are doubtful; see the notes after them.", "structure": {"cell": {"a": 4.11, "c": 10.921}, "sites": [["Eu", "2a", 0, 0, 0], ["Mn", "2c", 0, 0.5, 0.25], ["Rh", "2d", 0, 0.5, 0.75], ["Ge", "4e", 0, 0, 0.3802]], "relaxed_in": "r²SCAN", "starting_structure": "a calculated one, made by putting other elements into a structure from the Materials Project or the Crystallography Open Database and relaxing it with the learned potential PET-OMat"}, "values": {"magnetic_order": "antiferromagnetic", "kind_of_order_is_decided_in_this_method": true, "net_moment_μB_per_formula_unit": 0.0, "site_moments_μB": {"Eu": [6.73, -6.73], "Mn": [3.55, -3.55], "Ge": [0.08, -0.08, 0.0]}, "list_of_orders": [{"order": "the ground state's order (spins opposed in half of the Mn–Mn pairs at 4.12 Å, half at 6.16 Å, half of the Eu–Eu pairs at 4.12 Å and 3/4 of the Eu–Mn pairs at 3.41 Å)", "energy_meV_per_magnetic_atom": -35}, {"order": "spins opposed in half of the Mn–Mn pairs at 4.12 Å, half at 6.16 Å, half of the Eu–Eu pairs at 4.12 Å and 1/4 of the Eu–Mn pairs at 3.41 Å", "energy_meV_per_magnetic_atom": -23}, {"order": "Eu opposed to Mn (spins opposed in none of the Mn–Mn pairs at 4.12 Å, none at 6.16 Å, none of the Eu–Eu pairs at 4.12 Å and all of the Eu–Mn pairs at 3.41 Å)", "energy_meV_per_magnetic_atom": -19.8}, {"order": "parallel spins", "energy_meV_per_magnetic_atom": 0}, {"order": "spins opposed in all of the Mn–Mn pairs at 4.12 Å, half at 6.16 Å, all of the Eu–Eu pairs at 4.12 Å and half of the Eu–Mn pairs at 3.41 Å", "energy_meV_per_magnetic_atom": 68}]}, "ground_state": {"method": "r²SCAN", "program": "dft", "energy_above_hull_meV_per_atom": 27}, "notes_on_the_results": {"notes": ["By their coarse meshes of k-points, the list's energies can be several meV off.", "Mn spins are opposed in half of the Mn–Mn pairs at 4.11 Å and in all at 5.81 Å. Eu spins are opposed in half of the Eu–Eu pairs at 4.11 Å and in all at 5.81 Å. The spins form (101) layers 1.0 to 2.9 Å apart, two up and two down.", "This is the lowest state found from seven collinear starts. The list's distances and energies, per Eu or Mn atom, are from rougher runs with fewer k-points, on the structure relaxed from parallel spins. With the two compared states relaxed and with the full k-points, this state lies 37 meV per Eu or Mn atom below parallel spins. The list leaves out further states, from −11.0 up.", "In its magnetic order, a distortion strains the crystal by up to 0.4%, which is averaged out in the structure that is given."]}}